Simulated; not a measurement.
{"formula": "CoPt2Zn", "space_group": "I4/mmm", "property": "magnetocrystalline anisotropy and orbital moments", "method": {"name": "r²SCAN with spin–orbit coupling, in the projected form, by second variation, summed by tetrahedra", "program": "dft", "known_error": "On 20 ferromagnetic metals in our tests, given their measured structures and orders, it had the measured easy direction for 16 and the anisotropy constant within a factor of two for 10, but another order can reverse its sign. r²SCAN has no unique form for spins that can tilt. On 60 random magnets with small cells, in the DFT code but with smearing, older PAW data and coarser k-meshes, the spin–orbit part in its multicollinear form, which we trust less, differed from the projected form's by a median of 21%, and had the other sign for 6. In the projected form, second variation came within 10% of self-consistent runs for 56 of the 58 of those that had both."}, "notes": ["With so heavy an element, second variation can be a third off a self-consistent result.", "The anisotropy is for 0 K, and includes the dipolar energy. We haven't tested the orbital moments against measurements.", "The remaining notes are on the crystal's structure and ground state.", "r²SCAN puts the magnetic metals Cr, Fe and Co too low in energy beside many of their compounds, so one that has been made can seem unstable, most of all where that element is among its competing phases.", "r²SCAN can give a metal moments that are too large, or that the real one lacks, and can choose the wrong order."], "structure": {"cell": {"a": 3.941, "c": 7.132}, "sites": [["Co", "2a", 0, 0, 0], ["Pt", "4d", 0, 0.5, 0.25], ["Zn", "2b", 0, 0, 0.5]], "relaxed_in": "r²SCAN", "starting_structure": "a calculated one from the Alexandria database"}, "values": {"anisotropy_constant_MJ_per_m3": -0.78, "anisotropy_energy_meV_per_magnetic_atom": -0.27, "easy_plane_at_right_angles_to": "c", "direction_is_clear_of_the_k_point_error": true, "field_that_turns_it_out_of_the_plane_T": 3.9, "spin_magnetisation_T": 0.5, "orbital_moments_μB": {"spins along c": {"Co": 0.089, "Pt": 0.031, "Zn": 0.003}, "spins along a": {"Co": 0.072, "Pt": 0.036, "Zn": 0.0}}}, "ground_state": {"method": "r²SCAN", "program": "dft", "energy_above_hull_meV_per_atom": 27, "magnetic_order": "ferromagnetic"}, "notes_on_the_results": {"notes": ["Spin–orbit coupling is added to the collinear state by second variation. In r²SCAN the spin moments within atomic spheres are Co 2.14, Pt 0.18 μB.", "The spins lie in the plane at right angles to c. Along c they cost 0.268 meV per magnetic atom more, so K = −0.78 MJ/m³, to within about 0.20 from the k-points and how they are summed.", "In meV per magnetic atom, the energy along a less that along c is made of −0.356 from spin–orbit coupling in second variation with smearing, +0.086 from removing the smearing and +0.001 from the dipolar fields between the atoms (without a sample's shape). Half the change in each element's spin–orbit energy is Co −0.147, Pt −0.001, Zn −0.024. That splits what two elements cause together equally between them, and would add up to the first part if second order were exact. Here the shares add up to −0.172, which is far from it, so they are at best a rough guide to which element causes the anisotropy.", "Orbital moments are means over a site's atoms, projected on orthogonalised (Löwdin) atomic orbitals, in second variation, and positive where parallel to the atom's spin.", "As a magnet it has no easy axis, and so no magnetic hardness.", "The dipolar part is summed over the spin density of the run without spin–orbit coupling. It leaves out each atom's field on itself, taking an atom to be all the points that lie nearest to it. With touching spheres as the atoms, it would be +0.002 meV per magnetic atom, in place of +0.001.", "In its projected form, r²SCAN sees the spin density only along the direction that is being tested, so a tilt of the spins away from that direction has no exchange field.", "By the DFT code's own check, second variation's spin–orbit part may be off even in sign, through terms of higher order in the coupling or too coarse a k-mesh.", "The finest k-mesh has 23,328 points. The directions' energies are summed on it by tetrahedra, which have no smearing but converge more slowly with the k-mesh. The density, the spin and orbital moments and the elements' shares have a Gaussian smearing of 0.1 eV. The PAW data and the cutoff, of 627 eV, are the defaults of the DFT code."]}, "run_times": {"this_property": ["r²SCAN single point (4 atoms, 864 k-points, spin-polarised): 17 s on 4 vCPUs (Intel Xeon).", "NumPy and SciPy, dipolar sum over the spin density: 2 s on 4 vCPUs (Intel Xeon).", "r²SCAN single point with force-theorem magnetic anisotropy, continued from the converged state, 2 runs (4 atoms, 864 k-points, spin-polarised): 1.9 min (6,912-point k-mesh for the non-self-consistent bands) and 3.8 min (23,328-point k-mesh for the non-self-consistent bands) on 4 vCPUs (Intel Xeon).", "Together these used 24 vCPU-minutes."]}}